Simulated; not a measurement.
{"title": "On amorphous HfF₄, one Hf atom takes 1 Me₂amd in exchange for the surface's halide", "sort": "ligand exchange", "process": "A model of a step in thermal atomic layer etching. Materials and reagents are varied systematically, so this pair needn't be a known or workable etch.", "surface": "amorphous HfF₄. The reacting atom is one of the top Hf atoms, chosen for its low coordination. It starts with 6 F as neighbours, of which 2 F are terminal.", "notation": "Each energy is that of its equation's right side less the left, so it's negative where energy is released. What isn't in square brackets is a gas. Me₂amd is N,N'-dimethylacetamidinate.", "series": [{"series": "On fluorides and fluorinated surfaces, a metal atom takes 1 Me₂amd in exchange for the surface's halide", "what_changes": "the surface", "here": "amorphous HfF₄"}, {"series": "On surfaces of HfF₄, a metal atom takes 1 Me₂amd in exchange for the surface's halide", "what_changes": "the face or the site", "here": "amorphous HfF₄"}, {"series": "On amorphous HfF₄, one Hf atom takes 1 of an anionic ligand in exchange for the surface's halide", "what_changes": "the ligand", "here": "Me₂amd"}, {"series": "On amorphous HfF₄, one Hf atom takes one Me₂amd after another", "what_changes": "their number", "here": 1}], "method": {"slab": "The slab is the lowest of 16 melts that were quenched within about 25 ps by the learned potential PET-MAD with D3(BJ). Both its sides were relaxed in r²SCAN+rVV10 before its lowest atoms were held. For this record DFT relaxed all but the 41 held atoms of the slab's 105 (Hf₂₁F₈₄), in a periodic cell of 11.80 by 11.80 Å at 90° (1.39 nm²) that is 30 Å high.", "dft": "Plane-wave PAW DFT in our DFT code, with a cutoff of 570 eV (around which the plane waves fade out), the Γ point alone, Gaussian smearing of 0.02 eV and a dipole correction. Each gas is one molecule in a box, at the same cutoff. Structures were converged on r²SCAN+rVV10's own forces, to 0.03 eV/Å unless a doubt says otherwise, by our optimiser, in which a learned potential only chooses the next point. Each energy is then a single point with a search for lower electronic states, magnetic ones included. The values in HSE06-D3(BJ), rev-vdW-DF2, RPBE and ωB97M-V are such single points on r²SCAN+rVV10's structures, and not those methods' own minima or saddles. RPBE has no dispersion term, so can put a state that dispersion binds, as it does a large adsorbed molecule, far too high.", "search": "Each changed surface was searched with the potential PET-MAD-S 1.6, learned from r²SCAN without spin, with D3(BJ) added, in 144 to 480 relaxations from random starts, short hot dynamics, ligands placed anew and hops of anions. Only forms in which every ligand is whole and bonded to the reacting atom, and no other metal atom has moved by over 1.6 Å, were counted. Those counts include a deeper search, from new starts and with more moves of anions, for the surface without its Hf atom and 4 F. Molecules' shapes and spins were searched with the learned potential OrbMol-v2. DFT relaxed the lowest one or few of each, and its own lowest is given. A lower form may exist."}, "known_errors": ["This sort missed our check against the temperatures at which chlorosilanes and TiCl₄ begin to etch fluoride powders, which tests only an order. Over 17 cases, the energy of an atom's whole removal from one flat face in r²SCAN+rVV10 put 28 of 38 like pairs (74%) in the measured order, where the mark was 75% and chance gives 50%. Those cases rest on seven slabs, and no other ligand or sort of surface was tested.", "A search with twice the effort and another seed led DFT to a form of one of the changed surfaces over 0.1 eV lower in 11 of 46 repeated cases (by up to 1.33 eV). Those repeats were made without any deeper search. On halides, slabs with 1.5 to 2.1 times the atoms changed 12 cases' energies by 0.076 eV on average (2.1% of their mean size), and by at most 0.22. VASP, on the same structures and where it found the same total moments, changed 26 cases' energies by 0.035 eV on average (1.3% of their mean size), and by at most 0.18. A finer k-mesh changed 24 cases' energies by 0.007 eV on average (0.2% of their mean size), and by at most 0.08.", "With two or more ligands on the atom, one search alone can miss a far lower form. ", "Molecules and crystals passed our check of the changes between like cases, against measured or tabulated enthalpies, which include the vibrations that these energies lack. r²SCAN+rVV10's mean errors, with their shares of the enthalpies' mean size, were 0.17 eV (5%) for 19 sublimations of halides, 0.10 eV (9%) for 13 gaseous dimers and adducts, 0.31 eV (33%) for 9 gas reactions that each exchange two to four F for Cl (half of it from InF₃ alone) and 0.33 eV (35%) for 4 reactions that form gaseous acetylacetonates. In the first two groups its values mostly lie above the enthalpies. On r²SCAN+rVV10's structures the four shares were 4, 8, 50 and 52% in HSE06-D3(BJ); 11, 10, 39 and 46% in rev-vdW-DF2; 43, 42, 41 and 53% in RPBE; 4, 5, 35 and 24% in ωB97M-V.", "Energies are electronic ones, extrapolated to no smearing, with no zero-point, thermal or entropy terms and no spin–orbit coupling. They hold for this slab and coverage, and the slab's size wasn't varied for this case.", "These are differences between minima. No barrier was calculated, nor any decomposition of the ligands, and each gas is the one written molecule, though some would condense or form larger ones."], "doubts": ["An amorphous surface has many unlike sites, and this is one site of one small model."], "values": [{"quantity": "energy to take up the last ligand from its acid", "definition": "[the starting surface] + H(Me₂amd) → [the surface with 1 Me₂amd on its Hf atom and 1 F fewer] + HF", "eV": {"r²SCAN+rVV10": -0.55, "HSE06-D3(BJ)": -0.62, "rev-vdW-DF2": -0.42, "RPBE": 0.34, "ωB97M-V": -0.59}, "agreement": "The 4 methods with dispersion agree on the sign, and span 0.20 eV, or 36% of r²SCAN+rVV10's value. RPBE, without dispersion, has the opposite sign to r²SCAN+rVV10."}, {"quantity": "energy for the atom to leave with its ligands", "definition": "[the surface with 1 Me₂amd on its Hf atom and 1 F fewer] → [the surface without its Hf atom and 4 F] + HfF₃(Me₂amd)", "eV": {"r²SCAN+rVV10": 3.74, "HSE06-D3(BJ)": 3.47, "rev-vdW-DF2": 2.89, "ωB97M-V": 3.79}}, {"quantity": "energy for the atom to leave as its plain halide", "definition": "[the starting surface] → [the surface without its Hf atom and 4 F] + HfF₄", "eV": {"r²SCAN+rVV10": 3.0, "HSE06-D3(BJ)": 2.72, "rev-vdW-DF2": 2.23, "ωB97M-V": 3.05}}, {"quantity": "energy of the whole removal from this site", "definition": "[the starting surface] + H(Me₂amd) → [the surface without its Hf atom and 4 F] + HfF₃(Me₂amd) + HF", "eV": {"r²SCAN+rVV10": 3.19, "HSE06-D3(BJ)": 2.86, "rev-vdW-DF2": 2.47, "RPBE": 1.17, "ωB97M-V": 3.2}, "agreement": "The 4 methods with dispersion agree on the sign, and span 0.73 eV, or 23% of r²SCAN+rVV10's value. RPBE, without dispersion, has the same sign as r²SCAN+rVV10."}], "states": {"about": "All of these are r²SCAN+rVV10's, unless a key names another method. An atom's number is its place in the cell, and a bonded neighbour is any atom within about 1.3 times the sum of the covalent radii. A slab's gap and edges are those of the whole thin slab at its k-points, surface states and underside included, so they aren't the material's own. Where a molecule has no bound empty level, its LUMO is a state of its box. The dipole is the whole cell's, and is positive where its positive end is on top. Numbers differ from state to state. Positions are those of the reacting atom, its ligands and their bonded neighbours, or of the atoms around a vacancy, with the vacuum along +z.", "each": [{"state": "the starting surface", "formula": "Hf₂₁F₈₄", "bonded_neighbours_Å": {"Hf101": "F58 1.88, F29 1.88, F81 2.06, F43 2.08, F40 2.08, F64 2.14"}, "bonds_that_tie_it_to_the_surface_Å": {"Hf101": [2.06, 2.08, 2.08, 2.14]}, "bader_charges_e": {"Hf101": 2.89}, "gap_eV": {"r²SCAN+rVV10": 6.51, "HSE06-D3(BJ)": 8.09}, "band_edges_from_the_vacuum_eV": {"r²SCAN+rVV10": {"highest_filled": -10.42, "lowest_empty": -3.9}, "HSE06-D3(BJ)": {"highest_filled": -11.54, "lowest_empty": -3.45}}, "dipole_e_Å": 0.31, "positions_Å": "F29 11.54 6.23 16.30; F40 10.16 8.56 15.70; F43 10.86 7.35 13.63; F58 8.60 5.91 16.45; F64 8.46 6.97 13.86; F81 10.44 4.86 14.20; Hf101 9.96 6.53 15.32"}, {"state": "the surface with 1 Me₂amd on its Hf atom and 1 F fewer", "formula": "Hf₂₁C₄H₉N₂F₈₃", "other_starts_relaxed_by_dft_lie_higher_by_eV": [0.0, 0.01, 0.15], "bonded_neighbours_Å": {"Hf100": "F29 1.90, F43 2.11, F58 2.14, F64 2.15, F40 2.19, N105 2.14, N109 2.15, C107 2.57"}, "bonds_that_tie_it_to_the_surface_Å": {"Hf100": [2.11, 2.14, 2.15, 2.19]}, "ligands'_bonds_to_metal_atoms_Å": ["Me₂amd: N105–Hf100 2.14, C107–Hf100 2.57, N109–Hf100 2.15"], "rise_from_its_starting_place_Å": 0.09, "bader_charges_e": {"Hf100": 2.79, "N105": -1.34, "N109": -1.32, "sum over the ligands": -0.45}, "gap_eV": {"r²SCAN+rVV10": 3.38, "HSE06-D3(BJ)": 4.43}, "band_edges_from_the_vacuum_eV": {"r²SCAN+rVV10": {"highest_filled": -6.01, "lowest_empty": -2.63}, "HSE06-D3(BJ)": {"highest_filled": -6.6, "lowest_empty": -2.17}}, "dipole_e_Å": 1.18, "positions_Å": "F29 11.66 6.37 16.22; F40 10.19 8.64 15.71; F43 10.91 7.32 13.71; F58 10.55 4.87 14.12; F64 8.47 6.90 13.90; Hf100 9.96 6.48 15.40; N105 8.63 6.75 17.06; C106 8.11 7.76 17.96; C107 8.71 5.46 17.40; C108 8.32 4.91 18.73; N109 9.24 4.73 16.42; C110 9.85 3.44 16.67; H111 7.04 7.65 18.11; H112 8.62 7.73 18.93; H113 8.28 8.74 17.52; H114 7.81 3.96 18.59; H115 7.68 5.59 19.27; H116 9.22 4.71 19.32; H117 9.24 2.83 17.35; H118 9.95 2.90 15.74; H119 10.85 3.55 17.11"}, {"state": "H(Me₂amd)", "formula": "C₄H₁₀N₂", "other_starts_relaxed_by_dft_lie_higher_by_eV": [0.05], "bonded_neighbours_Å": {"H1": "N2 1.00"}, "bader_charges_e": {"H1": 0.39, "N6": -1.24}}, {"state": "HF", "formula": "HF", "bonded_neighbours_Å": {"H1": "F2 0.92"}, "bader_charges_e": {"H1": 0.72, "F2": -0.72}}, {"state": "the surface without its Hf atom and 4 F", "formula": "Hf₂₀F₈₀", "other_starts_relaxed_by_dft_lie_higher_by_eV": [0.06, 0.06, 0.12, 0.28], "bonded_neighbours_Å": {"F39": "Hf86 2.06, Hf93 2.19", "F60": "Hf91 1.89", "Hf86": "F40 1.87, F39 2.06, F75 2.07, F38 2.09, F29 2.10, F41 2.11, F4 2.19", "Hf85": "F17 2.03, F23 2.03, F69 2.04, F49 2.05, F10 2.07, F77 2.08, F63 2.14", "Hf91": "F60 1.89, F30 1.95, F72 2.06, F28 2.10, F66 2.12, F59 2.15, F26 2.18", "F54": "Hf88 1.89", "F77": "Hf85 2.08, Hf99 2.17", "Hf88": "F34 1.89, F54 1.89, F79 2.11, F19 2.13, F64 2.19, F72 2.19, F8 2.30"}, "gap_eV": {"r²SCAN+rVV10": 6.17, "HSE06-D3(BJ)": 7.77}, "dipole_e_Å": 0.2, "positions_Å": "F39 10.83 -3.71 14.05; F54 17.35 -6.09 15.37; F60 8.37 -4.95 13.74; F77 12.93 -8.37 13.70; Hf85 11.38 -7.84 12.42; Hf86 11.46 -1.85 14.67; Hf88 15.67 -5.58 14.66; Hf91 7.07 -4.49 12.45"}, {"state": "HfF₃(Me₂amd)", "formula": "HfC₄H₉N₂F₃", "bonded_neighbours_Å": {"Hf1": "F3 1.90, F2 1.90, F4 1.92, N5 2.16, N9 2.23, C7 2.65"}, "bader_charges_e": {"Hf1": 2.73, "F4": -0.72, "N5": -1.36, "N9": -1.36}, "homo_lumo_gap_eV": {"r²SCAN+rVV10": 4.19, "HSE06-D3(BJ)": 5.16}, "positions_Å": "Hf1 10.73 8.81 8.84; F2 11.01 8.86 10.72; F3 11.46 7.26 8.01; F4 11.91 10.19 8.23; N5 9.14 9.92 7.88; C6 8.92 11.10 7.09; C7 8.17 9.07 8.23; C8 6.75 9.27 7.82; N9 8.63 8.06 8.95; C10 7.80 7.00 9.46; H11 8.49 10.87 6.11; H12 8.24 11.81 7.59; H13 9.87 11.60 6.94; H14 6.10 8.49 8.20; H15 6.39 10.24 8.18; H16 6.67 9.30 6.73; H17 7.37 6.39 8.65; H18 6.98 7.37 10.08; H19 8.40 6.34 10.07"}, {"state": "HfF₄", "formula": "HfF₄", "bonded_neighbours_Å": {"Hf1": "F5 1.89, F2 1.89, F4 1.89, F3 1.89"}, "bader_charges_e": {"Hf1": 2.78, "F5": -0.69}}]}, "run_times": ["r²SCAN+rVV10 relaxation in our DFT code, with the learned potential PET-MAD choosing the steps, 15 runs (100 to 119 atoms): 50 to 567 s each on 16 vCPUs (AMD EPYC, Intel Xeon).", "r²SCAN+rVV10 single point in our DFT code, with a search for lower electronic states, 15 runs (100 to 119 atoms): 89 to 973 s each on 16 vCPUs (AMD EPYC, AMD EPYC 9755, Intel Xeon).", "search for low forms with the learned potential PET-MAD and D3(BJ), 5 runs (100 to 119 atoms): 1,380 to 3,853 s each on 16 vCPUs (AMD EPYC, Intel Xeon).", "search for low forms with the learned potential PET-MAD and D3(BJ) (105 atoms): 1,984 s on 32 vCPUs (AMD EPYC).", "rev-vdW-DF2 single point in our DFT code, with a search for lower electronic states, 4 runs (100 to 119 atoms): 50 to 147 s each on 16 vCPUs (AMD EPYC, AMD EPYC 9755).", "RPBE single point in our DFT code, with a search for lower electronic states, 4 runs (100 to 119 atoms): 32 to 88 s each on 16 vCPUs (AMD EPYC, Intel Xeon).", "HSE06-D3(BJ) single point in our DFT code, with a search for lower electronic states (105 atoms): 20 s on one H200.", "ωB97M-V single point in our DFT code, with a search for lower electronic states (105 atoms): 47 s on one H200.", "HSE06-D3(BJ) single point in our DFT code, with a search for lower electronic states (119 atoms): 25 s on one H100.", "ωB97M-V single point in our DFT code, with a search for lower electronic states (119 atoms): 56 s on one H100.", "search for a molecule's low forms with the learned potential OrbMol-v2, 4 runs (2 to 19 atoms): 16 to 80 s each on 8 vCPUs (AMD EPYC, Intel Xeon).", "r²SCAN+rVV10 relaxation of a molecule in our DFT code, with the learned potential OrbMol-v2 choosing the steps, 5 runs (2 to 19 atoms): 12 to 78 s each on 16 vCPUs (AMD EPYC).", "r²SCAN+rVV10 single point of a molecule in our DFT code, with a search for lower electronic states, 4 runs (2 to 16 atoms): 32 to 57 s each on 8 vCPUs (AMD EPYC).", "rev-vdW-DF2 single point of a molecule in our DFT code, with a search for lower electronic states, 3 runs (2 to 16 atoms): 18 to 47 s each on 8 vCPUs (AMD EPYC).", "RPBE single point of a molecule in our DFT code, with a search for lower electronic states, 3 runs (2 to 16 atoms): 9 to 29 s each on 8 vCPUs (AMD EPYC).", "HSE06-D3(BJ) single point of a molecule in our DFT code, with a search for lower electronic states (16 atoms): 27 s on 16 vCPUs (AMD EPYC).", "ωB97M-V single point of a molecule in our DFT code, with a search for lower electronic states (16 atoms): 129 s on 16 vCPUs (AMD EPYC).", "HSE06-D3(BJ) single point of a molecule in our DFT code, with a search for lower electronic states (2 atoms): 19 s on 8 vCPUs (AMD EPYC).", "ωB97M-V single point of a molecule in our DFT code, with a search for lower electronic states (2 atoms): 66 s on 8 vCPUs (AMD EPYC).", "HSE06-D3(BJ) single point in our DFT code, with a search for lower electronic states, 2 runs (100 atoms): 699 to 877 s each on 16 vCPUs (Intel Xeon).", "ωB97M-V single point in our DFT code, with a search for lower electronic states, 2 runs (100 atoms): 3,264 to 3,282 s each on 16 vCPUs (Intel Xeon).", "r²SCAN+rVV10 single point of a molecule in our DFT code, with a search for lower electronic states (19 atoms): 91 s on 16 vCPUs (AMD EPYC).", "rev-vdW-DF2 single point of a molecule in our DFT code, with a search for lower electronic states (19 atoms): 46 s on 16 vCPUs (AMD EPYC).", "RPBE single point of a molecule in our DFT code, with a search for lower electronic states (19 atoms): 51 s on 16 vCPUs (AMD EPYC).", "HSE06-D3(BJ) single point of a molecule in our DFT code, with a search for lower electronic states, 2 runs (5 to 19 atoms): 11 to 15 s each on one H200.", "ωB97M-V single point of a molecule in our DFT code, with a search for lower electronic states (19 atoms): 29 s on one H200.", "ωB97M-V single point of a molecule in our DFT code, with a search for lower electronic states (5 atoms): 17 s on one H100."]}